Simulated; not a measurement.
{"formula": "C20H18F4N2NiO6", "space_group": "P-1", "property": "electric field gradients and quadrupole couplings", "method": {"name": "r²SCAN+rVV10", "program": "our DFT code", "known_error": "In our tests on 74 crystals, none a known magnet or with a U, 83 quadrupole couplings lay typically 10% from the measured ones, but small ones can be far off, and in four salts with nearly degenerate d orbitals Fe's Mössbauer splittings were mostly 1.6 to 3 times too large."}, "notes": ["The gradients are for atoms at rest. Vzz is the tensor's principal value of largest size. A coupling is the size of eQVzz/h, for the isotope's tabulated quadrupole moment Q (Stone, IAEA, INDC(NDS)-0833, 2021). A site's number counts its element's sites in the structure's order.", "The gradient at Ni is less sure than the known error says. In our repeats of gradients over 0.3 × 10²¹ V/m² that passed our other checks, our DFT code's and VASP's sizes differed by over a quarter at 17 of 48 sites of Ni and 12 of 44 of Ir, against 4% of all others.", "The gradients are those of the magnetic state, whose order, uneven filling of the orbitals or slight distortion can give a site a gradient or an asymmetry that the structure's symmetry forbids. Where it makes a site's atoms differ, the largest is given. An NQR line leaves out the hyperfine field of that order, which would split it.", "Our tests had no ²H, and no ¹⁴N in a molecule. Where water or a CH₃, NH₃ or NH₄ group turns, a measured coupling is an average, and can be far smaller.", "The remaining notes are on the crystal's structure and ground state.", "Without a U, the gap in r²SCAN+rVV10 of a compound with moments on an open d shell can be several times too narrow.", "r²SCAN+rVV10 can choose the wrong magnetic order, or give one to a crystal that really has none."], "caution": "Some of these results are doubtful; see the notes after them.", "structure": {"cell": {"a": 7.04, "b": 9.173, "c": 9.312, "alpha": 103.7, "beta": 100.35, "gamma": 115.22}, "sites": [["N", "2i", 0.1207, 0.1978, 0.9066], ["H", "2i", 0.0848, 0.3703, 0.0708], ["H", "2i", 0.1701, 0.0467, 0.7318], ["H", "2i", 0.2577, 0.6127, 0.9802], ["H", "2i", 0.3422, 0.167, 0.2233], ["H", "2i", 0.3481, 0.8718, 0.0381], ["H", "2i", 0.3403, 0.9183, 0.2337], ["H", "2i", 0.3356, 0.273, 0.6198], ["H", "2i", 0.3883, 0.565, 0.7477], ["H", "2i", 0.4146, 0.9584, 0.8088], ["Ni", "1a", 0, 0, 0], ["C", "2i", 0.056, 0.3892, 0.4054], ["C", "2i", 0.0911, 0.6699, 0.5141], ["C", "2i", 0.1201, 0.2723, 0.3062], ["C", "2i", 0.1449, 0.5613, 0.4209], ["C", "2i", 0.1443, 0.3539, 0.9723], ["C", "2i", 0.1909, 0.1734, 0.7827], ["C", "2i", 0.2395, 0.4889, 0.9197], ["C", "2i", 0.2852, 0.3006, 0.7215], ["C", "2i", 0.3121, 0.4625, 0.7919], ["C", "2i", 0.4048, 0.9737, 0.1496], ["O", "2i", 0.0271, 0.8344, 0.8222], ["O", "2i", 0.3083, 0.2919, 0.3586], ["O", "2i", 0.3274, 0.0887, 0.122], ["F", "2i", 0.1771, 0.8338, 0.5202], ["F", "2i", 0.2789, 0.6238, 0.3396]], "relaxed_in": "r²SCAN+rVV10", "starting_structure": "a measured one from the Crystallography Open Database"}, "values": {"sites": {"N": {"Vzz_1e21_V_per_m2": -6.79, "asymmetry": 0.23, "Vzz_axis": "at 58° to its shortest bond (to C)", "isotope": "14N", "quadrupole_coupling_size_MHz": 3.35, "highest_NQR_line_MHz": 2.71}, "H1": {"Vzz_1e21_V_per_m2": 2.87, "asymmetry": 0.06, "isotope": "2H", "quadrupole_coupling_size_MHz": 0.198, "highest_NQR_line_MHz": 0.151}, "H2": {"Vzz_1e21_V_per_m2": 2.85, "asymmetry": 0.06, "isotope": "2H", "quadrupole_coupling_size_MHz": 0.197, "highest_NQR_line_MHz": 0.151}, "H3": {"Vzz_1e21_V_per_m2": 2.92, "asymmetry": 0.06, "isotope": "2H", "quadrupole_coupling_size_MHz": 0.202, "highest_NQR_line_MHz": 0.154}, "H4": {"Vzz_1e21_V_per_m2": 2.63, "asymmetry": 0.17, "isotope": "2H", "quadrupole_coupling_size_MHz": 0.182, "highest_NQR_line_MHz": 0.144}, "H5": {"Vzz_1e21_V_per_m2": 2.79, "asymmetry": 0.08, "isotope": "2H", "quadrupole_coupling_size_MHz": 0.193, "highest_NQR_line_MHz": 0.149}, "H6": {"Vzz_1e21_V_per_m2": 2.7, "asymmetry": 0.09, "isotope": "2H", "quadrupole_coupling_size_MHz": 0.186, "highest_NQR_line_MHz": 0.144}, "H7": {"Vzz_1e21_V_per_m2": 2.81, "asymmetry": 0.05, "isotope": "2H", "quadrupole_coupling_size_MHz": 0.194, "highest_NQR_line_MHz": 0.148}, "H8": {"Vzz_1e21_V_per_m2": 2.83, "asymmetry": 0.02, "isotope": "2H", "quadrupole_coupling_size_MHz": 0.196, "highest_NQR_line_MHz": 0.148}, "H9": {"Vzz_1e21_V_per_m2": 2.7, "asymmetry": 0.09, "isotope": "2H", "quadrupole_coupling_size_MHz": 0.187, "highest_NQR_line_MHz": 0.144}, "Ni": {"Vzz_1e21_V_per_m2": -3.03, "asymmetry": 0.23, "isotope": "61Ni", "quadrupole_coupling_size_MHz": 11.9, "highest_NQR_line_MHz": 5.99}, "C1": {"Vzz_1e21_V_per_m2": 1.38, "asymmetry": 0.04}, "C2": {"Vzz_1e21_V_per_m2": 4.15, "asymmetry": 0.57}, "C3": {"Vzz_1e21_V_per_m2": 3.12, "asymmetry": 0.14}, "C4": {"Vzz_1e21_V_per_m2": 4.08, "asymmetry": 0.6}, "C5": {"Vzz_1e21_V_per_m2": 3.03, "asymmetry": 0.82}, "C6": {"Vzz_1e21_V_per_m2": 3.14, "asymmetry": 0.86}, "C7": {"Vzz_1e21_V_per_m2": 2.93, "asymmetry": 0.13}, "C8": {"Vzz_1e21_V_per_m2": 3.26, "asymmetry": 0.06}, "C9": {"Vzz_1e21_V_per_m2": 4.04, "asymmetry": 0.03}, "C10": {"Vzz_1e21_V_per_m2": 4.32, "asymmetry": 0.06}, "O1": {"Vzz_1e21_V_per_m2": -11.0, "asymmetry": 0.85, "isotope": "17O", "quadrupole_coupling_size_MHz": 6.82, "highest_NQR_line_MHz": 1.85}, "O2": {"Vzz_1e21_V_per_m2": -12.6, "asymmetry": 0.41, "isotope": "17O", "quadrupole_coupling_size_MHz": 7.81, "highest_NQR_line_MHz": 2.27}, "O3": {"Vzz_1e21_V_per_m2": 14.6, "asymmetry": 0.99, "isotope": "17O", "quadrupole_coupling_size_MHz": 9.02, "highest_NQR_line_MHz": 2.39}, "F1": {"Vzz_1e21_V_per_m2": 28.4, "asymmetry": 0.12}, "F2": {"Vzz_1e21_V_per_m2": 28.3, "asymmetry": 0.14}}}, "ground_state": {"method": "r²SCAN+rVV10", "program": "our DFT code", "energy_above_hull_meV_per_atom": 294, "magnetic_order": "ferromagnetic", "kind_of_order_is_decided_in_this_method": false}, "notes_on_the_results": {"notes": ["By Löwdin's projections, N's p orbital along the axis of Vzz holds 1.56 electrons, and the two across it 1.19 each on average. These counts move charge from anions to cations, so they compare only between sites with like neighbours, and to about 0.03 electron. In our tests such counts followed large changes of a gradient, but not always those of about 10%.", "Where the asymmetry is near 1, Vzz's sign and axis say little.", "The remaining notes are on the crystal's structure and ground state.", "The crystal's relaxation moved far from the starting structure.", "Its volume ends 7% smaller and its cell's a ends 11% shorter than in the measured structure from which it began. The calculation leaves out thermal and zero-point expansion.", "The magnetic order is undecided, since the lowest states are too close to rank with confidence. The spins lie 7.0 Å or more apart and hardly couple, so they would be paramagnetic at all but the lowest temperatures."]}, "run_times": {"this_property": ["Our DFT code, r²SCAN+rVV10 single point with electric field gradients (51 atoms, 96 k-points, spin-polarised): 94 s on 16 vCPUs (AMD EPYC).", "Our DFT code, r²SCAN+rVV10 single point (51 atoms, 96 k-points, spin-polarised): 1.9 min on 16 vCPUs (AMD EPYC).", "Together these used 55 vCPU-minutes."]}}